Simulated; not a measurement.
{"formula": "WAs2O8", "space_group": "C2/m", "property": "spin–orbit splittings at the band edges", "method": {"name": "r²SCAN with spin–orbit coupling", "program": "dft", "known_error": "In our tests on 11 semiconductors with no atom heavier than tellurium, r²SCAN's split-off energies were typically 5% under the measured ones (in Carrier and Wei, arXiv:cond-mat/0403409), while its gaps are usually too narrow, and its spin splittings have had only one test against measurement (Sakano et al., arXiv:1205.3005)."}, "notes": ["The bands, and so the gap, were made self-consistent with spin–orbit coupling, with no atom moved.", "The crystal has an inversion, which with time reversal keeps every level twofold, so no band's spins are split.", "Coordinates of k are in the reciprocal axes of the conventional cell.", "The remaining notes are on the crystal's structure and ground state.", "The gap in r²SCAN+rVV10 is typically 20 to 30% too narrow, by our tests."], "structure": {"cell": {"a": 15.398, "b": 5.295, "c": 7.271, "beta": 102.94}, "sites": [["W", "4i", 0.0918, 0, 0.2897], ["As", "4i", 0.3359, 0, 0.9529], ["As", "4i", 0.345, 0, 0.3931], ["O", "4i", -0.0204, 0, 0.2337], ["O", "4i", 0.2285, 0, 0.8843], ["O", "4i", 0.2371, 0, 0.3664], ["O", "4i", 0.3864, 0, 0.1927], ["O", "8j", 0.1065, 0.256, 0.1154], ["O", "8j", 0.103, 0.2507, 0.4883]], "relaxed_in": "r²SCAN+rVV10", "starting_structure": "a guess, made by putting other elements into another crystal's structure, and relaxing or resizing it with learned potentials"}, "values": {"r²SCAN_gap_without_the_coupling_eV": 3.0, "r²SCAN_gap_with_the_coupling_eV": 2.98, "valence_top_at": "Γ", "conduction_bottom_at": "zone-boundary point k = (1, 0, 0)", "valence_spin_splitting_meV": 0, "valence_spin_splitting_coefficient_α_eV_Å": 0, "conduction_spin_splitting_meV": 0, "conduction_spin_splitting_coefficient_α_eV_Å": 0}, "ground_state": {"method": "r²SCAN+rVV10", "program": "dft", "energy_above_hull_meV_per_atom": 69, "magnetic_order": "none"}, "notes_on_the_results": {"notes": ["Without the coupling, neither edge is a threefold level that lies clear of the other bands, so no split-off energy is given."]}, "run_times": {"this_property": ["r²SCAN single point (22 atoms, 36 k-points): 8 s on 4 vCPUs (AMD EPYC).", "r²SCAN single point (22 atoms, 144 k-points): 11 s on 16 vCPUs (AMD EPYC).", "r²SCAN single point with band energies (22 atoms, 36 k-points, bands at 77 k-points): 11 s on 16 vCPUs (AMD EPYC).", "r²SCAN single point with band energies (22 atoms, 36 k-points, bands at 10 k-points): 14 s on 4 vCPUs (AMD EPYC).", "r²SCAN+SOC single point with band energies (22 atoms, 36 k-points, with a search for the band edges over many further k-points): 16 s on 16 vCPUs (AMD EPYC).", "Together these used 12 vCPU-minutes."]}}